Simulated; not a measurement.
{"title": "On CoCl₂(10-14) with one added CoCl₂ unit, one Co atom takes 1 HCOO in exchange for the surface's halide", "sort": "ligand exchange", "process": "A model of a step in thermal atomic layer etching. Materials and reagents are varied systematically, so this pair needn't be a known or workable etch.", "surface": "CoCl₂(10-14) with one added CoCl₂ unit. The reacting atom is the added Co. As prepared it has 4 Cl as neighbours, of which 1 Cl is terminal. But the starting surface here is a rebuilt form that a search found, 0.15 eV below the prepared one in r²SCAN+rVV10, in which the Co atom has moved 2.9 Å and has 4 Cl as neighbours.", "notation": "Each energy is that of its equation's right side less the left, so it's negative where energy is released. What isn't in square brackets is a gas.", "series": [{"series": "On chlorides, heavier halides and chlorinated surfaces, a metal atom takes 1 HCOO in exchange for the surface's halide", "what_changes": "the surface", "here": "CoCl₂(10-14) with one added CoCl₂ unit"}, {"series": "On CoCl₂(10-14) with one added CoCl₂ unit, one Co atom takes 1 of an anionic ligand in exchange for the surface's halide", "what_changes": "the ligand", "here": "HCOO"}, {"series": "On CoCl₂(10-14) with one added CoCl₂ unit, one Co atom takes one HCOO after another", "what_changes": "their number", "here": 1}], "method": {"slab": "The slab was cut from the crystal, at r²SCAN+rVV10's lattice, as a stoichiometric and nonpolar one whose ending the learned potential PET-MAD chose. Both its sides were relaxed in r²SCAN+rVV10 before its lowest atoms were held. One formula unit was then put on top, in the lowest place that the potential found, as a model of a rough surface. Its ions start in high spin, all parallel. The searches for lower electronic states keep that order, and no Hubbard U is used. For this record DFT relaxed all but the 18 held atoms of the slab's 75 (Co₂₅Cl₅₀), in a periodic cell of 12.70 by 12.70 Å at 67° (1.49 nm²) that is 30 Å high.", "dft": "Plane-wave PAW DFT in our DFT code, with a cutoff of 570 eV (around which the plane waves fade out), the Γ point alone, Gaussian smearing of 0.02 eV and a dipole correction. Each gas is one molecule in a box, at the same cutoff. Structures were converged on r²SCAN+rVV10's own forces, to 0.03 eV/Å unless a doubt says otherwise, by our optimiser, in which a learned potential only chooses the next point. Each energy is then a single point with a search for lower electronic states, magnetic ones included. The values in HSE06-D3(BJ), rev-vdW-DF2, RPBE and ωB97M-V are such single points on r²SCAN+rVV10's structures, and not those methods' own minima or saddles. RPBE has no dispersion term, so can put a state that dispersion binds, as it does a large adsorbed molecule, far too high.", "search": "Each changed surface was searched with the potential PET-MAD-S 1.6, learned from r²SCAN without spin, with D3(BJ) added, in 144 to 480 relaxations from random starts, short hot dynamics, ligands placed anew and hops of anions. That potential was shown Mg in place of Co, and Zn for the reacting atom. The lowest forms were then annealed and ranked again by a second learned potential, for further starts. Only forms in which every ligand is whole and bonded to the reacting atom, and no other metal atom has moved by over 1.6 Å, were counted. Those counts include a deeper search, from new starts and with more moves of anions, for the surface without its Co atom and 2 Cl. The vacancy was also searched without the limit on moves, which gained 0.1 eV at most. More starts were then made from these states' forms and their relatives' (with other ligands, or more or fewer, on this slab or a like one), and most were first relaxed and ranked with a second learned potential. Such a start led DFT to the given form of [the starting surface]. This record's counts and times leave out that ranking, and the starts that weren't kept. Molecules' shapes and spins were searched with the learned potential OrbMol-v2. DFT relaxed the lowest one or few of each, and its own lowest is given. A lower form may exist.", "crystal": "The bulk crystal is CoCl₂ in the space group R-3m, relaxed in r²SCAN+rVV10, with a 7×7×7 mesh of k-points. It starts as a ferromagnet, and its largest moment in μB ends at 2.7 in HSE06-D3(BJ), 2.5 in RPBE, 2.5 in rev-vdW-DF2, 2.6 in r²SCAN+rVV10 and 2.7 in ωB97M-V."}, "known_errors": ["This sort missed our check against the temperatures at which chlorosilanes and TiCl₄ begin to etch fluoride powders, which tests only an order. Over 17 cases, the energy of an atom's whole removal from one flat face in r²SCAN+rVV10 put 28 of 38 like pairs (74%) in the measured order, where the mark was 75% and chance gives 50%. Those cases rest on seven slabs, and no other ligand or sort of surface was tested.", "A search with twice the effort and another seed led DFT to a form of one of the changed surfaces over 0.1 eV lower in 11 of 46 repeated cases (by up to 1.33 eV). Those repeats were made without any deeper search. On halides, slabs with 1.5 to 2.1 times the atoms changed 12 cases' energies by 0.076 eV on average (2.1% of their mean size), and by at most 0.22. VASP, on the same structures and where it found the same total moments, changed 26 cases' energies by 0.035 eV on average (1.3% of their mean size), and by at most 0.18. A finer k-mesh changed 24 cases' energies by 0.007 eV on average (0.2% of their mean size), and by at most 0.08.", "With two or more ligands on the atom, one search alone can miss a far lower form. ", "Molecules and crystals passed our check of the changes between like cases, against measured or tabulated enthalpies, which include the vibrations that these energies lack. r²SCAN+rVV10's mean errors, with their shares of the enthalpies' mean size, were 0.17 eV (5%) for 19 sublimations of halides, 0.10 eV (9%) for 13 gaseous dimers and adducts, 0.31 eV (33%) for 9 gas reactions that each exchange two to four F for Cl (half of it from InF₃ alone) and 0.33 eV (35%) for 4 reactions that form gaseous acetylacetonates. In the first two groups its values mostly lie above the enthalpies. On r²SCAN+rVV10's structures the four shares were 4, 8, 50 and 52% in HSE06-D3(BJ); 11, 10, 39 and 46% in rev-vdW-DF2; 43, 42, 41 and 53% in RPBE; 4, 5, 35 and 24% in ωB97M-V.", "Energies are electronic ones, extrapolated to no smearing, with no zero-point, thermal or entropy terms and no spin–orbit coupling. They hold for this slab and coverage, and the slab's size wasn't varied for this case.", "These are differences between minima. No barrier was calculated, nor any decomposition of the ligands, and each gas is the one written molecule, though some would condense or form larger ones."], "values": [{"quantity": "energy to take up the last ligand from its acid", "definition": "[the starting surface] + HCOOH → [the surface with 1 HCOO on its Co atom and 1 Cl fewer] + HCl", "eV": {"r²SCAN+rVV10": -0.05, "HSE06-D3(BJ)": -0.12, "rev-vdW-DF2": 0.06, "RPBE": 0.14}, "agreement": "The 3 methods with dispersion disagree on the sign, and span 0.18 eV. RPBE, without dispersion, has the opposite sign to r²SCAN+rVV10."}, {"quantity": "energy for the atom to leave with its ligands", "definition": "[the surface with 1 HCOO on its Co atom and 1 Cl fewer] → [the surface without its Co atom and 2 Cl] + CoCl(HCOO)", "eV": {"r²SCAN+rVV10": 1.82, "HSE06-D3(BJ)": 1.75, "rev-vdW-DF2": 1.71, "RPBE": 0.63}, "agreement": "The 3 methods with dispersion agree on the sign, and span 0.11 eV, or 6% of r²SCAN+rVV10's value. RPBE, without dispersion, has the same sign as r²SCAN+rVV10."}, {"quantity": "energy for the atom to leave as its plain halide", "definition": "[the starting surface] → [the surface without its Co atom and 2 Cl] + CoCl₂", "eV": {"r²SCAN+rVV10": 1.56, "HSE06-D3(BJ)": 1.38, "rev-vdW-DF2": 1.44, "RPBE": 0.37, "ωB97M-V": 1.33}, "agreement": "The 4 methods with dispersion agree on the sign, and span 0.23 eV, or 15% of r²SCAN+rVV10's value. RPBE, without dispersion, has the same sign as r²SCAN+rVV10."}, {"quantity": "energy of the whole removal from this site", "definition": "[the starting surface] + HCOOH → [the surface without its Co atom and 2 Cl] + CoCl(HCOO) + HCl", "eV": {"r²SCAN+rVV10": 1.77, "HSE06-D3(BJ)": 1.63, "rev-vdW-DF2": 1.77, "RPBE": 0.77, "ωB97M-V": 1.51}, "agreement": "The 4 methods with dispersion agree on the sign, and span 0.26 eV, or 15% of r²SCAN+rVV10's value. RPBE, without dispersion, has the same sign as r²SCAN+rVV10."}, {"quantity": "energy of the whole removal from the bulk crystal", "definition": "[one Co atom's share of the bulk crystal] + HCOOH → CoCl(HCOO) + HCl", "eV": {"r²SCAN+rVV10": 2.52, "HSE06-D3(BJ)": 2.6, "rev-vdW-DF2": 2.22, "RPBE": 1.17, "ωB97M-V": 2.55}, "agreement": "The 4 methods with dispersion agree on the sign, and span 0.38 eV, or 15% of r²SCAN+rVV10's value. RPBE, without dispersion, has the same sign as r²SCAN+rVV10."}], "notes": ["With 1 HCOO, the Co atom has moved 3.4 Å from its place in the rebuilt surface.", "In RPBE and rev-vdW-DF2 a slab has next to no gap where r²SCAN+rVV10 gives it one, so those values are less sure.", "HSE06-D3(BJ)'s values are less sure, since the program warned of the starting surface, the surface with 1 HCOO on its Co atom and 1 Cl fewer and the surface without its Co atom and 2 Cl (dispersion reference change)."], "states": {"about": "All of these are r²SCAN+rVV10's, unless a key names another method. An atom's number is its place in the cell, and a bonded neighbour is any atom within about 1.3 times the sum of the covalent radii. Atoms' moments are Hirshfeld's. A slab's gap and edges are those of the whole thin slab at its k-points, surface states and underside included, so they aren't the material's own. Where a molecule has no bound empty level, its LUMO is a state of its box. The dipole is the whole cell's, and is positive where its positive end is on top. Numbers differ from state to state. Positions are those of the reacting atom, its ligands and their bonded neighbours, or of the atoms around a vacancy, with the vacuum along +z.", "each": [{"state": "the starting surface", "formula": "Co₂₅Cl₅₀", "other_starts_relaxed_by_dft_lie_higher_by_eV": [0.15], "bonded_neighbours_Å": {"Co73": "Cl74 2.19, Cl75 2.19, Cl63 2.30, Cl45 2.39"}, "bonds_that_tie_it_to_the_surface_Å": {"Co73": [2.19, 2.19, 2.3, 2.39]}, "bader_charges_e": {"Co73": 1.1}, "moments_muB": {"cell": 75.0, "Co73": 2.51, "sizes on the other Co": "2.62 to 2.64"}, "gap_eV": {"r²SCAN+rVV10": 1.24, "HSE06-D3(BJ)": 3.71}, "band_edges_from_the_vacuum_eV": {"r²SCAN+rVV10": {"highest_filled": -6.59, "lowest_empty": -5.35}, "HSE06-D3(BJ)": {"highest_filled": -7.79, "lowest_empty": -4.08}}, "dipole_e_Å": -0.15, "positions_Å": "Cl45 9.24 -4.32 13.93; Cl63 7.39 -1.58 14.16; Co73 8.33 -3.00 15.70; Cl74 10.11 -1.91 16.36; Cl75 6.64 -4.23 16.36"}, {"state": "the surface with 1 HCOO on its Co atom and 1 Cl fewer", "formula": "Co₂₅CHO₂Cl₄₉", "other_starts_relaxed_by_dft_lie_higher_by_eV": [0.11, 0.15, 0.29], "bonded_neighbours_Å": {"Co72": "O75 1.97, Cl74 2.13, Cl73 2.28, Cl62 2.34"}, "bonds_that_tie_it_to_the_surface_Å": {"Co72": [2.28, 2.34]}, "ligands'_bonds_to_metal_atoms_Å": ["HCOO: O75–Co72 1.97, O77–Co15 2.14, O77–Co17 2.05"], "rise_from_its_starting_place_Å": 0.14, "bader_charges_e": {"Co72": 1.22, "O75": -1.24, "O77": -1.25, "sum over the ligands": -0.7}, "moments_muB": {"cell": 75.0, "Co72": 2.6, "sizes on the other Co": "2.62 to 2.65"}, "gap_eV": {"r²SCAN+rVV10": 0.48, "HSE06-D3(BJ)": 2.98}, "band_edges_from_the_vacuum_eV": {"r²SCAN+rVV10": {"highest_filled": -6.29, "lowest_empty": -5.81}, "HSE06-D3(BJ)": {"highest_filled": -7.5, "lowest_empty": -4.53}}, "dipole_e_Å": -0.57, "positions_Å": "Co15 9.71 -1.99 13.96; Co17 6.78 -3.79 13.64; Cl62 10.26 0.49 13.76; Co72 9.20 0.31 15.84; Cl73 9.81 -1.84 16.28; Cl74 9.51 1.97 17.14; O75 7.36 -0.04 15.20; C76 6.89 -1.00 14.59; O77 7.57 -1.94 14.03; H78 5.79 -1.08 14.50"}, {"state": "HCOOH", "formula": "CH₂O₂", "bonded_neighbours_Å": {"H1": "O2 0.97"}, "bader_charges_e": {"H1": 0.59, "O4": -1.21}}, {"state": "HCl", "formula": "HCl", "bonded_neighbours_Å": {"H1": "Cl2 1.28"}, "bader_charges_e": {"H1": 0.29, "Cl2": -0.29}}, {"state": "the surface without its Co atom and 2 Cl", "formula": "Co₂₄Cl₄₈", "other_starts_relaxed_by_dft_lie_higher_by_eV": [1.27], "bonded_neighbours_Å": {"Cl62": "Co15 2.32, Co17 2.32", "Cl45": "Co7 2.42, Co17 2.49, Co15 2.49", "Co17": "Cl62 2.32, Cl63 2.32, Cl47 2.35, Cl49 2.49, Cl45 2.49", "Co15": "Cl62 2.32, Cl72 2.32, Cl44 2.35, Cl60 2.49, Cl45 2.49", "Cl72": "Co10 2.32, Co15 2.32", "Co10": "Cl61 2.32, Cl72 2.32, Cl58 2.35, Cl60 2.49, Cl59 2.49"}, "moments_muB": {"cell": 72.0, "sizes on the other Co": "2.62 to 2.64"}, "gap_eV": {"r²SCAN+rVV10": 1.56, "HSE06-D3(BJ)": 3.9}, "dipole_e_Å": 0.01, "positions_Å": "Co10 17.50 11.90 13.64; Co15 14.56 9.95 13.64; Co17 11.62 8.00 13.64; Cl45 14.06 7.51 13.74; Cl62 12.31 10.15 14.15; Cl72 15.25 12.10 14.15"}, {"state": "CoCl(HCOO)", "formula": "CoCHO₂Cl", "other_starts_relaxed_by_dft_lie_higher_by_eV": [0.0], "bonded_neighbours_Å": {"Co1": "O5 2.00, O3 2.00, Cl2 2.08, C4 2.31"}, "bader_charges_e": {"Co1": 1.2, "Cl2": -0.57, "O3": -1.2, "O5": -1.2}, "moments_muB": {"molecule": 3.0, "Co1": 2.62, "Cl2": 0.19}, "homo_lumo_gap_eV": {"r²SCAN+rVV10": 2.11, "HSE06-D3(BJ)": 4.66}, "positions_Å": "Co1 8.36 9.02 8.22; Cl2 9.54 10.70 8.49; O3 7.91 7.46 7.05; C4 7.05 7.14 7.92; O5 6.90 7.86 8.95; H6 6.43 6.25 7.78"}, {"state": "CoCl₂", "formula": "CoCl₂", "bonded_neighbours_Å": {"Co1": "Cl2 2.06, Cl3 2.06"}, "bader_charges_e": {"Co1": 1.06, "Cl3": -0.53}, "moments_muB": {"molecule": 3.0, "Co1": 2.58, "Cl2": 0.21, "Cl3": 0.21}}]}, "run_times": ["r²SCAN+rVV10 relaxation in our DFT code, with the learned potential PET-MAD choosing the steps, 11 runs (72 to 78 atoms): 349 to 1,624 s each on 16 vCPUs (AMD EPYC, AMD EPYC 9755, Intel Xeon).", "r²SCAN+rVV10 single point in our DFT code, with a search for lower electronic states, 11 runs (72 to 78 atoms): 265 to 787 s each on 16 vCPUs (AMD EPYC, AMD EPYC 9755).", "search for low forms with the learned potential PET-MAD and D3(BJ), 5 runs (72 to 78 atoms): 522 to 1,332 s each on 16 vCPUs (AMD EPYC, Intel Xeon).", "search for low forms with the learned potential PET-MAD and D3(BJ) (75 atoms): 936 s on 32 vCPUs (AMD EPYC).", "rev-vdW-DF2 single point in our DFT code, with a search for lower electronic states, 4 runs (72 to 78 atoms): 110 to 640 s each on 16 vCPUs (AMD EPYC, AMD EPYC 9755).", "RPBE single point in our DFT code, with a search for lower electronic states, 4 runs (72 to 78 atoms): 76 to 450 s each on 16 vCPUs (AMD EPYC, AMD EPYC 9755).", "HSE06-D3(BJ) single point in our DFT code, with a search for lower electronic states, 3 runs (72 to 75 atoms): 45 to 46 s each on one H100.", "ωB97M-V single point in our DFT code, with a search for lower electronic states, 2 runs (72 to 75 atoms): 138 to 149 s each on one H100.", "anneals by molecular dynamics, and relaxations with a learned potential, and not DFT, 3 runs (72 to 78 atoms): 70 to 110 s each on one shared H100.", "HSE06-D3(BJ) single point in our DFT code, with a search for lower electronic states (78 atoms): 41 s on one H200.", "search for a molecule's low forms with the learned potential OrbMol-v2, 4 runs (2 to 6 atoms): 9 to 24 s each on 8 vCPUs (AMD EPYC).", "r²SCAN+rVV10 relaxation of a molecule in our DFT code, with the learned potential OrbMol-v2 choosing the steps, 5 runs (2 to 6 atoms): 13 to 846 s each on 16 vCPUs (AMD EPYC, Intel Xeon).", "r²SCAN+rVV10 single point of a molecule in our DFT code, with a search for lower electronic states, 3 runs (2 to 5 atoms): 37 to 79 s each on 8 vCPUs (AMD EPYC).", "rev-vdW-DF2 single point of a molecule in our DFT code, with a search for lower electronic states, 3 runs (2 to 5 atoms): 21 to 40 s each on 8 vCPUs (AMD EPYC).", "RPBE single point of a molecule in our DFT code, with a search for lower electronic states, 3 runs (2 to 5 atoms): 9 to 25 s each on 8 vCPUs (AMD EPYC).", "HSE06-D3(BJ) single point of a molecule in our DFT code, with a search for lower electronic states, 2 runs (2 to 5 atoms): 17 to 28 s each on 8 vCPUs (AMD EPYC).", "ωB97M-V single point of a molecule in our DFT code, with a search for lower electronic states, 2 runs (2 to 5 atoms): 60 to 72 s each on 8 vCPUs (AMD EPYC).", "ωB97M-V single point in our DFT code, with a search for lower electronic states (72 atoms): 126 s on one H200.", "r²SCAN+rVV10 single point of a molecule in our DFT code, with a search for lower electronic states, 2 runs (6 atoms): 152 to 406 s each on 16 vCPUs (AMD EPYC, Intel Xeon).", "rev-vdW-DF2 single point of a molecule in our DFT code, with a search for lower electronic states (6 atoms): 78 s on 16 vCPUs (AMD EPYC).", "RPBE single point of a molecule in our DFT code, with a search for lower electronic states (6 atoms): 97 s on 16 vCPUs (Intel Xeon).", "HSE06-D3(BJ) single point of a molecule in our DFT code, with a search for lower electronic states (6 atoms): 168 s on 16 vCPUs (Intel Xeon).", "ωB97M-V single point of a molecule in our DFT code, with a search for lower electronic states (6 atoms): 33 s on one H100.", "HSE06-D3(BJ) single point of a molecule in our DFT code, with a search for lower electronic states (3 atoms): 17 s on one H200.", "ωB97M-V single point of a molecule in our DFT code, with a search for lower electronic states (3 atoms): 27 s on one H200.", "r²SCAN+rVV10 single point of the bulk crystal in our DFT code, with a search for lower electronic states (3 atoms): 8 s on 16 vCPUs (AMD EPYC).", "rev-vdW-DF2 single point of the bulk crystal in our DFT code, with a search for lower electronic states (3 atoms): 6 s on 16 vCPUs (AMD EPYC).", "RPBE single point of the bulk crystal in our DFT code, with a search for lower electronic states (3 atoms): 6 s on 16 vCPUs (AMD EPYC).", "HSE06-D3(BJ) single point of the bulk crystal in our DFT code, with a search for lower electronic states (3 atoms): 100 s on 16 vCPUs (AMD EPYC).", "ωB97M-V single point of the bulk crystal in our DFT code, with a search for lower electronic states (3 atoms): 30 s on one H200."]}